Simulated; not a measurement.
{"formula": "RbTl(BH4)2", "space_group": "R-3m", "property": "electric field gradients and quadrupole couplings", "method": {"name": "r²SCAN", "program": "dft", "known_error": "In our tests on 74 crystals, 83 quadrupole couplings of various elements lay typically 10% from the measured ones, and within 25% four times in five, though small ones can be far off."}, "notes": ["The gradients are for atoms at rest. Vzz is the tensor's principal value of largest size. A coupling is the size of eQVzz/h, for the isotope's tabulated quadrupole moment Q (Stone, IAEA, INDC(NDS)-0833, 2021). A site's number counts its element's sites in the structure's order.", "Spin–orbit coupling is left out, which can move the gradients at and beside Tl. In our tests it moved some heavy elements' by next to nothing, and Bi's in Bi₂Se₃ by over half.", "We haven't compared a gradient at Tl with measurement, so the known error doesn't cover it.", "Our tests had no ²H.", "The remaining notes are on the crystal's structure and ground state.", "The gap in r²SCAN is typically 20 to 30% too narrow, by our tests.", "With spin–orbit coupling a gap in r²SCAN is usually too narrow, so it needn't be nearer the real one than the gap without."], "values": {"sites": {"Rb": {"Vzz_1e21_V_per_m2": -0.64, "asymmetry": 0.0, "isotope": "87Rb", "quadrupole_coupling_size_MHz": 2.06, "highest_NQR_line_MHz": 1.03}, "Tl": {"Vzz_1e21_V_per_m2": 3.21, "asymmetry": 0.0}, "B": {"Vzz_1e21_V_per_m2": 0.032, "asymmetry": 0.0, "Vzz_axis": "along c (towards a neighbouring H)", "isotope": "11B", "quadrupole_coupling_size_MHz": 0.031, "highest_NQR_line_MHz": 0.016}, "H1": {"Vzz_1e21_V_per_m2": 1.79, "asymmetry": 0.0, "isotope": "2H", "quadrupole_coupling_size_MHz": 0.123, "highest_NQR_line_MHz": 0.093}, "H2": {"Vzz_1e21_V_per_m2": 1.78, "asymmetry": 0.01, "isotope": "2H", "quadrupole_coupling_size_MHz": 0.123, "highest_NQR_line_MHz": 0.092}}}, "structure": {"cell": {"a": 4.903, "c": 23.119}, "sites": [["Rb", "3a", 0, 0, 0], ["Tl", "3b", 0, 0, 0.5], ["B", "6c", 0, 0, 0.2492], ["H", "6c", 0, 0, 0.3023], ["H", "18h", 0.136, 0.864, 0.7687]], "relaxed_in": "r²SCAN", "starting_structure": "a calculated one, made by putting other elements into a structure from the Materials Project or the Crystallography Open Database and relaxing it with the learned potential PET-OMat"}, "ground_state": {"method": "r²SCAN", "program": "dft", "energy_above_hull_meV_per_atom": 6, "magnetic_order": "none"}, "notes_on_the_results": {"notes": ["By Löwdin's projections, B's p orbital along the axis of Vzz holds 0.93 electrons, and the two across it 0.94 each on average. These counts move charge from anions to cations, so they compare only between sites with like neighbours, and to about 0.03 electron. In our tests an imbalance of under 0.2 electron followed the gradient poorly."]}, "run_times": {"this_property": ["r²SCAN single point with electric field gradients (12 atoms, 256 k-points): 8 s on 4 vCPUs (Intel Xeon).", "r²SCAN single point (12 atoms, 256 k-points): 10 s on 4 vCPUs (Intel Xeon).", "Together these used 72 vCPU-seconds."]}}